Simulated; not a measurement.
{"formula": "LiMnVO4", "space_group": "Cmcm", "property": "electric field gradients and quadrupole couplings", "method": {"name": "r²SCAN+U (U = 1.7 eV on Mn and 1 eV on V)", "program": "dft", "known_error": "In our tests on 74 crystals, none a known magnet or with a U, 83 quadrupole couplings lay typically 10% from the measured ones, but small ones can be far off, and in four salts with nearly degenerate d orbitals Fe's Mössbauer splittings were mostly 1.6 to 3 times too large."}, "notes": ["The gradients are for atoms at rest. Vzz is the tensor's principal value of largest size. A coupling is the size of eQVzz/h, for the isotope's tabulated quadrupole moment Q (Stone, IAEA, INDC(NDS)-0833, 2021). A site's number counts its element's sites in the structure's order.", "The gradients are those of the magnetic state, whose order, uneven filling of the orbitals or slight distortion can give a site a gradient or an asymmetry that the structure's symmetry forbids. Where it makes a site's atoms differ, the largest is given. An NQR line leaves out the hyperfine field of that order, which would split it.", "The remaining notes are on the crystal's structure and ground state.", "In our tests on oxides of divalent Mn or Ni, the gap in r²SCAN with a U was mostly too narrow, by up to 1.8 eV.", "r²SCAN+U can choose the wrong magnetic order, or give one to a crystal that really has none."], "structure": {"cell": {"a": 5.781, "b": 8.685, "c": 6.302}, "sites": [["Li", "4c", 0, 0.3383, 0.25], ["Mn", "4a", 0, 0, 0], ["V", "4c", 0, 0.6442, 0.25], ["O", "8f", 0, 0.2445, 0.5296], ["O", "8g", 0.2372, 0.5195, 0.25]], "relaxed_in": "r²SCAN+U (U = 1.7 eV on Mn and 1 eV on V)", "starting_structure": "a measured one from the Crystallography Open Database"}, "values": {"sites": {"Li": {"Vzz_1e21_V_per_m2": -0.171, "asymmetry": 0.05, "isotope": "7Li", "quadrupole_coupling_size_MHz": 0.166, "highest_NQR_line_MHz": 0.083}, "Mn": {"Vzz_1e21_V_per_m2": -1.75, "asymmetry": 0.39, "isotope": "55Mn", "quadrupole_coupling_size_MHz": 14.0, "highest_NQR_line_MHz": 4.08}, "V": {"Vzz_1e21_V_per_m2": 2.03, "asymmetry": 0.35, "Vzz_axis": "along a", "isotope": "51V", "quadrupole_coupling_size_MHz": 2.55, "highest_NQR_line_MHz": 0.54}, "O1": {"Vzz_1e21_V_per_m2": 2.31, "asymmetry": 0.47, "isotope": "17O", "quadrupole_coupling_size_MHz": 1.43, "highest_NQR_line_MHz": 0.412}, "O2": {"Vzz_1e21_V_per_m2": 2.65, "asymmetry": 0.06, "isotope": "17O", "quadrupole_coupling_size_MHz": 1.64, "highest_NQR_line_MHz": 0.491}}}, "ground_state": {"method": "r²SCAN+U", "program": "dft", "energy_above_hull_meV_per_atom": 0, "magnetic_order": "antiferromagnetic"}, "notes_on_the_results": {"notes": ["By Löwdin's projections, V's d orbitals hold 3.27 electrons, and dxy + dx²−y² − (dxz + dyz)/2 − dz² is +0.05, with z along the axis of Vzz. These counts move charge from anions to cations, so they compare only between sites with like neighbours, and to about 0.03 electron. A positive imbalance makes Vzz more positive, but uneven p orbitals, which aren't counted, often outweigh it."]}, "run_times": {"this_property": ["r²SCAN+U single point with electric field gradients (28 atoms, 120 k-points, spin-polarised): 22 s on 16 vCPUs (AMD EPYC).", "r²SCAN+U single point (28 atoms, 120 k-points, spin-polarised): 31 s on 16 vCPUs (AMD EPYC).", "Together these used 14 vCPU-minutes."]}}